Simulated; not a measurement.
{"formula": "La3Re2O10", "space_group": "C2/m", "property": "a calculation that gave no result", "of": {"calculation": "the phonons' Boltzmann equation", "settings": {"functional": "r2SCAN", "temperature": 300, "grain": 100}}, "method": {"name": "the phonons' Boltzmann equation, for the crystal as relaxed in r²SCAN", "program": "dft"}, "notes": ["The remaining notes are on the crystal's structure and ground state.", "r²SCAN can choose the wrong magnetic order, or give one to a crystal that really has none."], "caution": "The crystal's structure or ground state is in some doubt; see the notes after the results.", "structure": {"cell": {"a": 7.898, "b": 7.853, "c": 7.134, "beta": 115.21}, "sites": [["La", "2a", 0, 0, 0], ["La", "4h", 0, 0.2581, 0.5], ["Re", "4i", 0.3659, 0, 0.8257], ["O", "4i", 0.0963, 0, 0.7195], ["O", "4i", 0.3289, 0, 0.5294], ["O", "4i", 0.354, 0, 0.096], ["O", "8j", 0.1336, 0.2648, 0.2122]], "relaxed_in": "r²SCAN", "starting_structure": "a measured one from the Crystallography Open Database"}, "ground_state": {"method": "r²SCAN", "program": "dft", "energy_above_hull_meV_per_atom": 0, "magnetic_order": "antiferromagnetic"}, "notes_on_the_results": {"notes": ["The conductivity isn't settled, since in 1 of the first 2 pairs of displaced supercells the electrons settled with other magnetic moments than the crystal's at rest.", "The remaining notes are on the crystal's structure and ground state.", "In r²SCAN, a gap as narrow as this crystal's is often half the real one, or less."]}, "run_times": {"this_calculation": ["Drawing of randomly displaced supercells: 2 s on 4 vCPUs (AMD EPYC).", "r²SCAN single point, 4 runs (spin-polarised): from 1.9 min (90 atoms, 3×3×3 k-mesh) to 3.5 min (150 atoms, 12 k-points) on 16 vCPUs (AMD EPYC), summing to 11 min.", "Together these used 3.0 vCPU-hours."]}}